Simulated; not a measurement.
{"formula": "Mn3Co2RuAs3", "space_group": "Amm2", "property": "electric field gradients and quadrupole couplings", "method": {"name": "r²SCAN", "program": "dft", "known_error": "In our tests on 74 crystals, none a known magnet or with a U, 83 quadrupole couplings lay typically 10% from the measured ones, but small ones can be far off, and in four salts with nearly degenerate d orbitals Fe's Mössbauer splittings were mostly 1.6 to 3 times too large."}, "notes": ["The gradients are for atoms at rest. Vzz is the tensor's principal value of largest size. A coupling is the size of eQVzz/h, for the isotope's tabulated quadrupole moment Q (Stone, IAEA, INDC(NDS)-0833, 2021). A site's number counts its element's sites in the structure's order.", "The gradients are those of the magnetic state, whose order, uneven filling of the orbitals or slight distortion can give a site a gradient or an asymmetry that the structure's symmetry forbids. Where it makes a site's atoms differ, the largest is given. An NQR line leaves out the hyperfine field of that order, which would split it.", "The remaining notes are on the crystal's structure and ground state.", "r²SCAN puts the magnetic metals Cr, Fe and Co too low in energy beside many of their compounds, so one that has been made can seem unstable, most of all where that element is among its competing phases.", "r²SCAN can give a metal moments that are too large, or that the real one lacks, and can choose the wrong order.", "r²SCAN's large moments on Mn made several metals' volumes over 5% too large in our tests."], "caution": "Some of these results are doubtful; see the notes after them.", "structure": {"cell": {"a": 3.654, "b": 10.644, "c": 6.345}, "sites": [["Mn", "2a", 0, 0, 0], ["Mn", "4d", 0, 0.209, 0.3759], ["Co", "4e", 0.5, 0.1241, 0.7203], ["Ru", "2b", 0.5, 0, 0.3423], ["As", "2a", 0, 0, 0.6019], ["As", "4e", 0.5, 0.1704, 0.0845]], "relaxed_in": "r²SCAN", "starting_structure": "a calculated one, made by putting other elements into a structure from the Materials Project or the Crystallography Open Database and relaxing it with the learned potential PET-OMat"}, "values": {"sites": {"Mn1": {"Vzz_1e21_V_per_m2": -2.39, "asymmetry": 0.72, "isotope": "55Mn", "quadrupole_coupling_size_MHz": 19.1, "highest_NQR_line_MHz": 5.28}, "Mn2": {"Vzz_1e21_V_per_m2": 1.68, "asymmetry": 0.87, "isotope": "55Mn", "quadrupole_coupling_size_MHz": 13.4, "highest_NQR_line_MHz": 3.61}, "Co": {"Vzz_1e21_V_per_m2": -2.98, "asymmetry": 0.45, "isotope": "59Co", "quadrupole_coupling_size_MHz": 30.3, "highest_NQR_line_MHz": 6.35}, "Ru": {"Vzz_1e21_V_per_m2": 1.17, "asymmetry": 0.31, "isotope": "101Ru", "quadrupole_coupling_size_MHz": 13.0, "highest_NQR_line_MHz": 3.84}, "As1": {"Vzz_1e21_V_per_m2": -7.7, "asymmetry": 0.63, "Vzz_axis": "along a", "isotope": "75As", "quadrupole_coupling_size_MHz": 57.9, "highest_NQR_line_MHz": 30.8}, "As2": {"Vzz_1e21_V_per_m2": 3.85, "asymmetry": 0.22, "Vzz_axis": "along a", "isotope": "75As", "quadrupole_coupling_size_MHz": 28.9, "highest_NQR_line_MHz": 14.6}}}, "ground_state": {"method": "r²SCAN", "program": "dft", "energy_above_hull_meV_per_atom": 46, "magnetic_order": "ferromagnetic"}, "notes_on_the_results": {"notes": ["By Löwdin's projections, As1's p orbital along the axis of Vzz holds 1.30 electrons, and the two across it 1.28 each on average; As2's p orbital along the axis of Vzz holds 1.35 electrons, and the two across it 1.33 each on average. These counts move charge from anions to cations, so they compare only between sites with like neighbours, and to about 0.03 electron. In our tests an imbalance of under 0.2 electron followed the gradient poorly.", "At Mn1, Mn2, Co and Ru, a coarser mesh of k-points may change the gradient by up to a quarter, or by 0.04 × 10²¹ V/m² where it is small.", "Where the asymmetry is near 1, Vzz's sign and axis say little."]}, "run_times": {"this_property": ["r²SCAN single point with electric field gradients, 2 runs (9 atoms, spin-polarised): 1.7 min (1,440 k-points) and 4.7 min (3,264 k-points) on 16 vCPUs (AMD EPYC).", "r²SCAN single point (9 atoms, 720 k-points, spin-polarised): 84 s on 16 vCPUs (AMD EPYC).", "Together these used 2.1 vCPU-hours."]}}